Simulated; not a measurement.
{"formula": "Tl3Ca2UTe6", "space_group": "C2/m", "property": "a calculation that gave no result", "of": {"calculation": "a fit to the energies of spin orders", "settings": {"transition": "Néel"}}, "method": {"name": "a fit to the energies of spin orders, for the crystal as relaxed in r²SCAN+rVV10", "program": "The DFT code for the ground state"}, "notes": ["The remaining notes are on the crystal's structure and ground state.", "A partly filled 5f shell has several states in r²SCAN, and a calculation can end in one that is up to 0.1 eV per atom above the lowest, with another gap and another ranking of the magnetic orders.", "The ground state's moments on uranium are the spins alone, without the orbital moments that spin–orbit coupling brings. The real moments on uranium, and their order, may be quite different, or they may vanish.", "With moments on an open 5f shell, the gap in r²SCAN+rVV10 was typically one to two thirds of HSE06's in our tests, both without spin–orbit coupling, which may narrow them.", "r²SCAN+rVV10 can choose the wrong magnetic order, or give one to a crystal that really has none."], "caution": "The crystal's structure or ground state is in some doubt; see the notes after the results.", "structure": {"cell": {"a": 7.75, "b": 13.37, "c": 8.407, "beta": 107.67}, "sites": [["Tl", "2a", 0, 0, 0], ["Tl", "4g", 0, 0.3296, 0], ["Ca", "4h", 0, 0.1656, 0.5], ["U", "2d", 0, 0.5, 0.5], ["Te", "4i", 0.2588, 0, 0.7235], ["Te", "8j", 0.2303, 0.3418, 0.7163]], "relaxed_in": "r²SCAN+rVV10", "starting_structure": "a calculated one from the Alexandria database"}, "ground_state": {"method": "r²SCAN+rVV10", "program": "dft", "energy_above_hull_meV_per_atom": 8, "magnetic_order": "antiferromagnetic"}, "notes_on_the_results": {"notes": ["The script that sets up and analyses its runs stopped with an error, which tells nothing about the crystal or the program.", "The remaining notes are on the crystal's structure and ground state.", "The ground state's band edges weren't searched for again with spin–orbit coupling, so its gap with that may be too wide."]}, "run_times": {"this_calculation": ["r²SCAN+rVV10 single point, 10 runs (24 atoms, spin-polarised): from 14 s (24 k-points) to 66 s (32 k-points) on 16 vCPUs, summing to 5.8 min.", "UppASD, classical Heisenberg Monte Carlo temperature scan with the model's ground state, unfinished (2 spins and 4 couplings per cell, supercells of some thousands of spins): 91 s on 16 vCPUs (AMD EPYC).", "Together these used 2.0 vCPU-hours."]}}